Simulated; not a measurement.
{"formula": "CsF", "space_group": "Fm-3m", "property": "the gap in a hybrid that is tuned to an exact condition in this crystal", "method": {"name": "an optimally tuned hybrid, starting from the crystal as relaxed in r²SCAN", "program": "Our DFT code; Quantum ESPRESSO 7.5 and the patched development version 8.0dev_s227 for the tuning; Wannier90 4.0.3", "run_in": "an optimally tuned hybrid with spin–orbit coupling", "in_general": "It is a PBE-based variant of Wing et al.'s hybrid (arXiv:2012.03278). Exact exchange has a share 1/ε∞ at long range. At short range it is tuned until removing an electron from a valence Wannier function costs its level's depth. Elements beyond Ni bring spin–orbit coupling. On 16 simple solids' measured cells, ours missed measured gaps by 0.13 eV on average, 0.4 at worst, allowing for omitted zero-point motion. Quantum ESPRESSO gives the energies, Wannier90 the function, pydefect the images' term and our DFT code the bands. Our own scripts find the share and the function's level and spread, and take spin–orbit coupling and off-mesh edges from a simpler hybrid.", "caveats": ["With r²SCAN's permittivity in place of a hybrid's, this version's gaps lay 0.1 eV under the published method's on average in 16 solids, and 0.3 eV under at most."]}, "notes": ["The crystal as relaxed in r²SCAN was calculated, with no atom moved, in a hybrid based on PBE whose share of exact exchange changes smoothly with the distance between electrons, from one value to another, and is half-way at 1.3 Å. That distance, set by a range parameter of 0.2 per bohr, is held fixed. Quantum ESPRESSO and Wannier90 tuned the share, and our DFT code gave the bands.", "The share at short range was tuned on a Wannier function of the topmost isolated valence bands (3 per formula unit), the one whose mean level was highest in a first trial. Its centre is at F, and its spread is 1.62 Å².", "This is the gap of a rigid lattice. Zero-point motion narrows MgO's by 0.5 eV and LiF's by 1.2 (Miglio et al., arXiv:2011.12765; Engel et al., arXiv:2205.04265)."], "values": {"band_gap_by_the_optimally_tuned_hybrid_in_eV": 9.74, "excess_of_the_least_direct_gap_over_the_band_gap_by_the_optimally_tuned_hybrid_in_eV": 0.27, "tuned_share_of_exact_exchange_at_short_range_in_%": 40.3, "spread_of_the_Wannier_function_that_it's_tuned_on_in_Å²": 1.62}, "structure": {"cell": {"a": 6.012}, "sites": [["Cs", "4a", 0, 0, 0], ["F", "4b", 0.5, 0.5, 0.5]], "relaxed_in": "r²SCAN", "starting_structure": "a measured one from the Crystallography Open Database"}, "notes_on_the_results": {"notes": ["At long range the share is 44.0%, the inverse of the electronic permittivity, which by perturbation theory in r²SCAN is 2.27.", "In exact theory, taking an electron out of the highest filled level costs just that level's depth. A solid's bands are too spread out to show whether a hybrid obeys this, so it is asked of the function. In a cell of 16 atoms, with 1.21 eV added for the hole's periodic images, taking the electron out cost 0.13 eV more than the depth at a share of 38%, and 0.10 eV less than the depth at a share of 42%. A straight line through those gives the tuned share, 40.3%. An error of a tenth in the images' term would move that by 2.2 points.", "Band gap in the tuned hybrid, with spin–orbit coupling: 9.74 eV, indirect, from X to Γ. The least direct gap is 10.01 eV, at X. Without the coupling the band gap is 9.78 eV."]}, "run_times": {"this_calculation": ["Our DFT code, r²SCAN DFPT permittivity and Born charges with their ground state (2 atoms, 6×6×6 k-mesh): 3 s on 4 vCPUs (Intel Xeon).", "pydefect, image-charge correction: 2 s on 4 vCPUs (AMD EPYC).", "Our DFT code, PBE-based global hybrid single point with band energies (2 atoms, 5×5×5 k-mesh, bands at 2 k-points): 5 s on 16 vCPUs (AMD EPYC).", "Our DFT code, range-separated hybrid single point (2 atoms, 5×5×5 k-mesh): 3 s on 16 vCPUs (AMD EPYC).", "Our DFT code, r²SCAN+SOC single point with band energies (2 atoms, 5×5×5 k-mesh, with a search for the band edges over many further k-points): 5 s on 4 vCPUs (Intel Xeon).", "Our DFT code, PBE-based global hybrid+SOC single point with band energies (2 atoms, 5×5×5 k-mesh, bands at 1 k-point): 21 s on 16 vCPUs (Intel Xeon)."]}}